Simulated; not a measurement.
{"formula": "MgCuAu4Al2", "space_group": "R-3m", "property": "orbital make-up of the electronic states", "method": {"name": "r²SCAN, with Löwdin's projections of the states", "program": "our DFT code", "known_error": "In our tests on 61 crystals, our DFT code and VASP agreed within 0.05 eV on a centre and 1 point on a share nine times in ten, but another choice of orbitals often changes a share by 10 to 60% of itself, and typically moves a centre by 0.1 eV, or by 0.3 for an early metal's d and 0.7 for a metal's p."}, "notes": ["Our DFT code projects the states on free atoms' orbitals, made orthogonal by Löwdin's method, and our own script averages over energy, so counts and shares are approximate.", "A shell's centre is the mean energy of the middle 80% of its filled states, over all its element's atoms, and its marks are the means around their 10% and 90% points. Its count includes its share of the bonds, so a formally empty shell has one too.", "Energies are from the Fermi level, and states are counted down to −12 eV, or −17 for Al 3p. A shell may have gaps between its marks, so its centre is a mean and needn't be a level. Weight in a distant band can pull a mark far out, and the centre too.", "Densities of states are of both spins, and are converged to about 5%, except beside narrow peaks and in dips. Those at the Fermi level are averaged over about 0.1 eV, so beside a steep edge they take in its tail.", "These states are calculated without spin–orbit coupling, which would split Au 5d."], "caution": "Some of these results are doubtful; see the notes after them.", "values": {"filled_shells": {"Cu 3d": {"electrons_per_atom": 9.8, "centre_eV": -2.8, "lower_mark_eV": -4.6, "upper_mark_eV": -2.1}, "Au 5d": {"electrons_per_atom": 9.7, "centre_eV": -5.58, "lower_mark_eV": -7.0, "upper_mark_eV": -3.7}, "Al 3p": {"electrons_per_atom": 2.8, "centre_eV": -4.32, "lower_mark_eV": -8.0, "upper_mark_eV": -0.7}}, "states_at_the_fermi_level_per_eV_per_atom": 0.24, "mean_states_per_eV_per_atom_in_ranges_from_the_fermi_level": {"−1.5 to 0 eV": 0.27, "−0.3 to 0 eV": 0.25, "0 to 0.3 eV": 0.26, "0 to 1.5 eV": 0.25}, "shares_at_the_fermi_level_percent": {"Al 3p": 36, "Au 5d": 14, "Cu 3d": 5, "the rest": 45}, "states_at_the_fermi_level_per_eV_per_atom_of_its_element": {"Cu 3d": 0.094, "Au 5d": 0.068, "Al 3p": 0.35}}, "structure": {"cell": {"a": 4.475, "c": 21.945}, "sites": [["Mg", "3a", 0, 0, 0], ["Cu", "3b", 0, 0, 0.5], ["Au", "6c", 0, 0, 0.1263], ["Au", "6c", 0, 0, 0.3774], ["Al", "6c", 0, 0, 0.2483]], "relaxed_in": "r²SCAN", "starting_structure": "a calculated one from the Alexandria database"}, "ground_state": {"method": "r²SCAN", "program": "our DFT code", "energy_above_hull_meV_per_atom": 38, "magnetic_order": "none"}, "notes_on_the_results": {"notes": ["Within 1.5 eV of the Fermi level the density of states, per eV and atom and averaged over about 0.1 eV, is highest (0.32) at the lower end of that range. Within 1.5 eV of the Fermi level it is lowest (0.22) at +0.60 eV.", "The rest of the states lies in shells that aren't named, such as most elements' outer s, or in no orbital, as between the atoms. At the Fermi level it is so large that the named shells are a poor description. Most metals' empty p shells aren't projected on, so their neighbours' counts and shares take in part of that weight."]}, "run_times": {"this_property": ["Our DFT code, r²SCAN single point with density of states (8 atoms, 9×9×9 k-mesh, 17×17×17 k-mesh for the density of states): 17 s on 16 vCPUs (AMD EPYC)."]}}